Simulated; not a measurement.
{"formula": "WMo2Te4Se2", "space_group": "P3m1", "property": "electric field gradients and quadrupole couplings", "method": {"name": "r²SCAN+rVV10", "program": "dft", "known_error": "In our tests on 74 crystals, 83 quadrupole couplings of various elements lay typically 10% from the measured ones, and within 25% four times in five, though small ones can be far off."}, "notes": ["The gradients are for atoms at rest. Vzz is the tensor's principal value of largest size. A coupling is the size of eQVzz/h, for the isotope's tabulated quadrupole moment Q (Stone, IAEA, INDC(NDS)-0833, 2021). A site's number counts its element's sites in the structure's order.", "Spin–orbit coupling is left out, which can move the gradients at and beside W and Te. In our tests it moved some heavy elements' by next to nothing, and Bi's in Bi₂Se₃ by over half.", "We haven't compared a gradient at W with measurement, so the known error doesn't cover it.", "The remaining notes are on the crystal's structure and ground state.", "With spin–orbit coupling a gap in r²SCAN+rVV10 is usually too narrow, so it needn't be nearer the real one than the gap without."], "caution": "The crystal's structure or ground state is in some doubt; see the notes after the results.", "values": {"sites": {"W": {"Vzz_1e21_V_per_m2": -16.3, "asymmetry": 0.0}, "Mo1": {"Vzz_1e21_V_per_m2": -8.88, "asymmetry": 0.0, "Vzz_axis": "along c", "isotope": "95Mo", "quadrupole_coupling_size_MHz": 4.73, "highest_NQR_line_MHz": 1.42}, "Mo2": {"Vzz_1e21_V_per_m2": -5.45, "asymmetry": 0.0, "Vzz_axis": "along c", "isotope": "95Mo", "quadrupole_coupling_size_MHz": 2.9, "highest_NQR_line_MHz": 0.87}, "Te1": {"Vzz_1e21_V_per_m2": -19.6, "asymmetry": 0.0}, "Te2": {"Vzz_1e21_V_per_m2": -19.5, "asymmetry": 0.0}, "Te3": {"Vzz_1e21_V_per_m2": -16.4, "asymmetry": 0.0}, "Te4": {"Vzz_1e21_V_per_m2": -15.5, "asymmetry": 0.0}, "Se1": {"Vzz_1e21_V_per_m2": -12.0, "asymmetry": 0.0}, "Se2": {"Vzz_1e21_V_per_m2": -11.2, "asymmetry": 0.0}}}, "structure": {"cell": {"a": 3.457, "c": 21.421}, "sites": [["W", "1a", 0, 0, 0], ["Mo", "1a", 0, 0, 0.348], ["Mo", "1b", "1/3", "2/3", 0.6647], ["Te", "1a", 0, 0, 0.5794], ["Te", "1a", 0, 0, 0.7499], ["Te", "1b", "1/3", "2/3", 0.0855], ["Te", "1b", "1/3", "2/3", 0.9144], ["Se", "1b", "1/3", "2/3", 0.2728], ["Se", "1b", "1/3", "2/3", 0.4232]], "relaxed_in": "r²SCAN+rVV10", "starting_structure": "a calculated one from the Alexandria database"}, "ground_state": {"method": "r²SCAN+rVV10", "program": "dft", "energy_above_hull_meV_per_atom": 65, "magnetic_order": "none"}, "notes_on_the_results": {"notes": ["By Löwdin's projections, Mo1's d orbitals hold 5.17 electrons, and dxy + dx²−y² − (dxz + dyz)/2 − dz² is −0.04, with z along the axis of Vzz; Mo2's d orbitals hold 5.49 electrons, and dxy + dx²−y² − (dxz + dyz)/2 − dz² is +0.03, with z along the axis of Vzz. These counts move charge from anions to cations, so they compare only between sites with like neighbours, and to about 0.03 electron. A positive imbalance makes Vzz more positive, but uneven p orbitals, which aren't counted, often outweigh it.", "The remaining notes are on the crystal's structure and ground state.", "Another structure of this formula, one from the Materials Project in space group P3m1 too but with its atoms arranged differently, lies 24 meV per atom below the crystal.", "In r²SCAN+rVV10, a gap as narrow as this crystal's is often half the real one, or less."]}, "run_times": {"this_property": ["r²SCAN+rVV10 single point with electric field gradients (9 atoms, 225 k-points): 35 s on 4 vCPUs (AMD EPYC).", "r²SCAN+rVV10 single point (9 atoms, 225 k-points): 43 s on 4 vCPUs (AMD EPYC).", "Together these used 5.2 vCPU-minutes."]}}